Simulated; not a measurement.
{"formula": "Nb4VRu5", "space_group": "P4/mmm", "property": "relaxed structure and formation energy", "method": {"name": "r²SCAN", "program": "dft", "known_error": "On alloys and other crystals with few anions or none in our tests, it missed measured formation enthalpies by 0.05 eV per atom and volumes by 1.5% on average. Its competing phases and elements may have used any of our builds. Put on one zero, their energies agreed within 0.13 meV per atom in nine of ten, but about one magnetic run in fifty ended in another state."}, "notes": ["A learned potential took the relaxation's first steps, and DFT finished it. No distortion of lower symmetry was looked for, except any that an order of spins or orbitals brings, so the crystal may be unstable against one.", "The hull is built from a list of measured and predicted phases of these elements, in the same method. Most of those were relaxed by a learned potential and then loosely by DFT, which in a few left the potential's cell as it was.", "In our tests the cohesive energies of 22 transition metals missed by 0.4 eV per atom on average, and a compound carries its elements' errors in proportion.", "The states at the Fermi level are averaged over about 0.1 eV.", "A label such as Nb1 counts that element's sites, in the structure's order.", "The formation energy is relative to bcc Nb, bcc V and hcp Ru.", "Our list of phases has no other structure of this formula, so none was compared."], "values": {"formation_energy_eV_per_atom": -0.249, "energy_above_hull_meV_per_atom": 67, "cohesive_energy_eV_per_atom": 6.44, "band_gap_eV": 0.0, "states_at_fermi_level_per_eV_per_atom": 0.98, "unenhanced_sommerfeld_coefficient_mJ_per_K2_per_mol_of_atoms": 2.32, "density_g_per_cm3": 10.06, "volume_Å3_per_atom": 15.32, "magnetic_order": "none", "dimensions_of_bonding": 3, "is_polar": false, "nearest_neighbours_Å": {"V–Ru": 2.56, "Nb–Ru": 2.67}, "neighbours": {"Nb1": "8 Ru at 2.82 Å, 5 Nb (4 at 3.01 and 1 at 3.46 Å) and 1 V at 3.28 Å", "Nb2": "8 Ru (4 at 2.67 and 4 at 2.73 Å) and 6 Nb (4 at 3.01, 1 at 3.43 and 1 at 3.46 Å)", "V": "8 Ru at 2.56 Å, 4 V at 3.01 Å and 2 Nb at 3.28 Å", "Ru1": "8 Nb at 2.73 Å and 4 Ru at 3.01 Å", "Ru2": "4 V at 2.56 Å, 4 Nb at 2.82 Å and 5 Ru (1 at 2.85 and 4 at 3.01 Å)", "Ru3": "8 Nb (4 at 2.67 and 4 at 2.82 Å) and 4 Ru at 3.01 Å"}, "lowest_mixture_of_other_formulas": [{"formula": "NbRu", "space_group": "Immm", "share_of_atoms": 0.68, "formation_energy_eV_per_atom": -0.309, "structure_is_by_analogy": true}, {"formula": "Nb3Ru5", "space_group": "Pbam", "share_of_atoms": 0.16, "formation_energy_eV_per_atom": -0.292, "structure_is_from": "our own calculations"}, {"formula": "V5Ru3", "space_group": "Cmmm", "share_of_atoms": 0.16, "formation_energy_eV_per_atom": -0.367, "structure_is_from": "Alexandria"}], "energy_above_that_mixture_meV_per_atom": 67}, "structure": {"cell": {"a": 3.01, "c": 16.919}, "sites": [["Nb", "2g", 0, 0, 0.1941], ["Nb", "2g", 0, 0, 0.3985], ["V", "1a", 0, 0, 0], ["Ru", "1d", 0.5, 0.5, 0.5], ["Ru", "2h", 0.5, 0.5, 0.0843], ["Ru", "2h", 0.5, 0.5, 0.3034]], "relaxed_in": "r²SCAN", "before_relaxation": {"source": "a calculated one from the Alexandria database", "space_group": "P4/mmm", "cell": {"a": 3.032, "c": 17.024}, "sites": [["Nb", "2g", 0, 0, 0.1934], ["Nb", "2g", 0, 0, 0.3982], ["V", "1a", 0, 0, 0], ["Ru", "1d", 0.5, 0.5, 0.5], ["Ru", "2h", 0.5, 0.5, 0.084], ["Ru", "2h", 0.5, 0.5, 0.3009]]}}, "notes_on_the_results": {"notes": ["No lower state came from starting with parallel or opposed spins."]}, "run_times": {"relaxation_and_ground_state": ["The learned potential PET-OMat, first guess at the structure, which DFT may not use (10 atoms): 7 s on 4 vCPUs (AMD EPYC).", "r²SCAN single point, 14 runs (10 atoms): from 11 s (256 k-points, light settings) to 32 s (256 k-points, spin-polarised, light settings) on 4 vCPUs (AMD EPYC), summing to 4.6 min.", "r²SCAN single point, 5 runs (20 atoms, 128 k-points, spin-polarised, light settings): 11 to 16 s each on 16 vCPUs (AMD EPYC), summing to 70 s.", "r²SCAN relaxation, 2 runs (10 atoms): 10 s (288 k-points, 6 steps) and 10 s (576 k-points, 5 steps) on 16 vCPUs (AMD EPYC).", "r²SCAN single point with band energies (10 atoms, 324 k-points, bands at 169 k-points): 11 s on 16 vCPUs (AMD EPYC).", "Together these used 46 vCPU-minutes."]}}